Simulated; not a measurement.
{"formula": "Mn(NH3)2I2", "space_group": "C2/m", "property": "effective masses", "method": {"name": "r²SCAN+U+rVV10 without spin–orbit coupling or phonons, as the bare bands' conductivity masses, averaged over each edge's carriers at 300 K", "program": "The DFT code and BoltzTraP2 26.3.1", "known_error": "We have no test on magnets, whose masses depend strongly on the functional and the U."}, "notes": ["A carrier's mass is the harmonic mean over directions.", "The distance to the next band is the least at one k-point, among the states within 0.1 eV of the edge.", "Spin–orbit coupling on its heavy atoms can change the masses markedly.", "The moments are held in their order, which a real crystal may have lost at 300 K. Another order, even of nearly the same energy, can halve or double a heavy mass.", "These masses can depend strongly on the U, and with the same U two codes differed by a quarter in one of our tests. Real carriers in such a crystal may hop as small polarons, which are left out.", "The remaining notes are on the crystal's structure and ground state.", "In our tests on oxides, the gap in r²SCAN with a U missed measured ones by 0.5 eV on average, and was about as often too wide as too narrow.", "r²SCAN+U+rVV10 can choose the wrong magnetic order, or give one to a crystal that really has none."], "structure": {"cell": {"a": 8.906, "b": 8.717, "c": 4.28, "beta": 90.82}, "sites": [["Mn", "2a", 0, 0, 0], ["N", "4i", 0.2437, 0, 0.0027], ["H", "4i", 0.2883, 0, 0.785], ["H", "8j", 0.2117, 0.4068, 0.8854], ["I", "4h", 0, 0.239, 0.5]], "relaxed_in": "r²SCAN+U+rVV10 (U = 1.7 eV on Mn)", "starting_structure": "a guess, made by putting other elements into another crystal's structure, and relaxing or resizing it with learned potentials"}, "values": {"electron_mass_mₑ": 1.6, "electron_masses_by_direction_mₑ": {"at 4° from the normal to the ab plane": 0.88, "along b": 2.1, "at 4° from a": 3.2}, "electron_density_of_states_mass_mₑ": 1.2, "effective_density_of_conduction_states_at_300_K_per_cm3": 3.3e+19, "distance_to_the_next_conduction_band_of_its_spin_eV": 0.05, "hole_mass_mₑ": 2.1, "hole_masses_by_direction_mₑ": {"at 2° from the normal to the ab plane": 1.2, "along b": 2.3, "at 2° from a": 5.8}, "hole_density_of_states_mass_mₑ": 3.3, "effective_density_of_valence_states_at_300_K_per_cm3": 1.5e+20, "distance_to_the_next_valence_band_of_its_spin_eV": 0.28}, "ground_state": {"method": "r²SCAN+U+rVV10", "program": "dft", "energy_above_hull_meV_per_atom": 0, "magnetic_order": "antiferromagnetic"}, "notes_on_the_results": {"notes": ["The magnetic cell is twice as large as the crystal's primitive cell. That folds the bands, so the next band can be the same one, brought from another wavevector.", "The remaining notes are on the crystal's structure and ground state.", "The crystal's relaxation began in space group C2 with 11 atoms in the primitive cell, and ended within 0.03 Å of the higher symmetry of space group C2/m."]}, "run_times": {"this_property": ["r²SCAN+U+rVV10 single point with band energies, 7 runs (22 atoms, 108 k-points, spin-polarised): from 15 s (bands at 1 k-point) to 48 s (bands at 284 k-points) on 16 vCPUs (Intel Xeon), summing to 4.1 min.", "BoltzTraP2, band interpolation and Boltzmann transport (22 atoms, 12 bands, 603 irreducible k-points): 25 s on 4 vCPUs (AMD EPYC).", "Together these used 68 vCPU-minutes."]}}